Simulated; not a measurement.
{"formula": "KAg2AmTe4", "space_group": "I4mm", "property": "orbital make-up of the electronic states", "method": {"name": "r²SCAN+rVV10, with Löwdin's projections of the states", "program": "our DFT code", "known_error": "In our tests on 61 crystals, our DFT code and VASP agreed within 0.05 eV on a centre and 1 point on a share nine times in ten, but another choice of orbitals often changes a share by 10 to 60% of itself, and typically moves a centre by 0.1 eV, or by 0.3 for an early metal's d and 0.7 for a metal's p."}, "notes": ["Our DFT code projects the states on free atoms' orbitals, made orthogonal by Löwdin's method, and our own script averages over energy, so counts and shares are approximate.", "A shell's centre is the mean energy of the middle 80% of its filled states, over all its element's atoms, and its marks are the means around their 10% and 90% points. Its count includes its share of the bonds, so a formally empty shell has one too.", "Energies are from the Fermi level, and states are counted down to −12 eV, or −17 for K 3p, Am 6d, Te 5s and Te 5p. A shell may have gaps between its marks, so its centre is a mean and needn't be a level. Weight in a distant band can pull a mark far out, and the centre too.", "In reality the 5f states of Am are much changed by spin–orbit coupling and by correlation, which are left out, so their figures are only a rough guide.", "Densities of states are of both spins, and are converged to about 5%, except beside narrow peaks and in dips. Those at the Fermi level are averaged over about 0.1 eV, so beside a steep edge they take in its tail.", "The empty d shell of K isn't projected on, though those of Ca, Sr and Ba are. So the other atoms' figures take in part of that weight, and can read up to about a fifth higher than they would beside one of those three.", "The rest of the states lies in shells that aren't named, such as most elements' outer s, or in no orbital, as between the atoms. Most metals' empty p shells aren't projected on, so their neighbours' counts and shares take in part of that weight.", "The d shell of Am is wide enough to take in part of the neighbours' states, so its weight in the filled states and at the Fermi level can be too high.", "These states are calculated without spin–orbit coupling, which would split Te 5p.", "The remaining notes are on the crystal's structure and ground state.", "Nearly all the compounds of Am from which the hull is built are copies of like elements' compounds, so a missing competing phase is likelier than usual.", "A partly filled 5f shell has several states in r²SCAN, and a calculation can end in one that is up to 0.1 eV per atom above the lowest, with another gap and another ranking of the magnetic orders. In our tests, r²SCAN's volumes for metals with moments on americium ran from 4 to 15% too large. In our tests against measurement, r²SCAN bound trivalent americium too weakly, by about 0.8 eV for each Am atom, and tetravalent by 0.4. So it can make americium divalent where it really isn't.", "The ground state's moments on americium are the spins alone, without the orbital moments that spin–orbit coupling brings. In trivalent americium, the usual kind, the orbital moment cancels the spin, so americium may really have no moment.", "DFT can miss strong correlation in the 5f bands of americium, so the real states at the Fermi level may be quite different.", "r²SCAN+rVV10 can give a metal moments that are too large, or that the real one lacks, and can choose the wrong order."], "caution": "The crystal's structure or ground state is in some doubt; see the notes after the results.", "values": {"filled_shells": {"K 3p": {"electrons_per_atom": 6.0, "centre_eV": -14.39, "lower_mark_eV": -14.4, "upper_mark_eV": -14.3}, "Ag 4d": {"electrons_per_atom": 9.9, "centre_eV": -4.5, "lower_mark_eV": -5.3, "upper_mark_eV": -3.0}, "Am 6d": {"electrons_per_atom": 2.0, "centre_eV": null, "lower_mark_eV": null, "upper_mark_eV": -1.2}, "Am 5f": {"electrons_per_atom": 6.7, "centre_eV": -0.42, "lower_mark_eV": -0.9, "upper_mark_eV": -0.2}, "Te 5s": {"electrons_per_atom": 1.8, "centre_eV": -11.4, "lower_mark_eV": -12.6, "upper_mark_eV": -7.7}, "Te 5p": {"electrons_per_atom": 4.5, "centre_eV": -2.94, "lower_mark_eV": -5.3, "upper_mark_eV": -1.0}}, "states_at_the_fermi_level_per_eV_per_atom": 0.47, "mean_states_per_eV_per_atom_in_ranges_from_the_fermi_level": {"−1.5 to 0 eV": 0.96, "−0.3 to 0 eV": 0.78, "0 to 0.3 eV": 0.22, "0 to 1.5 eV": 0.13}, "shares_at_the_fermi_level_percent": {"Am 5f": 60, "Te 5p": 32, "Am 6d": 3, "Ag 4d": 2, "Te 5s": 2, "the rest": 2}, "states_at_the_fermi_level_per_eV_per_atom_of_its_element": {"Ag 4d": 0.046, "Am 6d": 0.096, "Am 5f": 2.24, "Te 5s": 0.015, "Te 5p": 0.3}}, "structure": {"cell": {"a": 4.46, "c": 22.952}, "sites": [["K", "2a", 0, 0, 0], ["Ag", "4b", 0, 0.5, 0.139], ["Am", "2a", 0, 0, 0.7661], ["Te", "2a", 0, 0, 0.2232], ["Te", "2a", 0, 0, 0.5635], ["Te", "4b", 0, 0.5, 0.3734]], "relaxed_in": "r²SCAN+rVV10", "starting_structure": "a calculated one, made by putting other elements into a structure from the Materials Project or the Crystallography Open Database, with its cell estimated from like compounds, by learned potentials and a fit to DFT's volumes"}, "ground_state": {"method": "r²SCAN+rVV10", "program": "our DFT code", "energy_above_hull_meV_per_atom": 2, "magnetic_order": "ferromagnetic", "kind_of_order_is_decided_in_this_method": false}, "notes_on_the_results": {"notes": ["Part of Am 6d lies far down, among the s bands, which pull its lower mark down to −11.7 eV, and can pull its centre too, which comes out at −4.46 eV, so neither is given as a value.", "Within 1.5 eV of the Fermi level the density of states, per eV and atom and averaged over about 0.1 eV, is highest (2.38) at −0.45 eV. It stays above half of that from −0.58 to −0.28 eV. Within 1.5 eV of the Fermi level it is lowest (0.11) at +0.80 eV.", "The remaining notes are on the crystal's structure and ground state.", "The magnetic order is undecided, since the lowest states are too close to rank with confidence."]}, "run_times": {"this_property": ["Our DFT code, r²SCAN+rVV10 single point with density of states (8 atoms, 8×8×8 k-mesh, 15×15×15 k-mesh for the density of states, spin-polarised): 4.8 min on 16 vCPUs (Intel Xeon)."]}}